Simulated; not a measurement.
{"material": "amorphous Sn₄₂Ga₂₉In₁₅Zn₁₄ oxide", "nominal_atomic_percent": {"Ga": 10.98, "In": 5.68, "O": 62.12, "Sn": 15.91, "Zn": 5.3}, "how_its_cells_were_made": "The learned potential PET-MAD-S 1.6 cooled 6 melts of about 100 atoms (starting temperature 3300 to 3700 K) at 73 to 81 K/ps, with its pressure corrected to DFT's, to 45% of their starting temperature, and then to 300 K in a few ps. VASP, in r²SCAN+rVV10 without spin, then relaxed each glass's atoms and volume at 0 K. Springs kept the hot anions from pairing. So fast a quench leaves more disorder than a real glass has, and the composition may really crystallise or unmix.", "cell": "Number 2 of 6. One cell's values scatter about the glass's.", "atoms_in_the_cell": {"Ga": 10, "In": 6, "O": 60, "Sn": 15, "Zn": 6}, "structure": {"method": "A learned potential's quench, last relaxed in r²SCAN+rVV10 by our DFT code.", "cubic_cell_side_angstrom": 10.56, "positions_angstrom": {"Ga": [[0.47, 1.63, 10.11], [0.96, 0.7, 6.73], [5.85, 2.17, 6.13], [5.05, 3.19, 0.77], [8.72, 1.73, 7.21], [6.01, 6.26, 1.58], [1.56, 9.24, 9.29], [1.23, 0.32, 3.71], [7.66, 6.54, 8.53], [5.46, 0.94, 2.96]], "In": [[8.35, 3.65, 10.12], [3.53, 0.14, 0.73], [6.46, 8.94, 0.43], [0.93, 8.1, 4.99], [7.82, 3.82, 3.17], [8.26, 6.33, 5.47]], "O": [[5.48, 9.3, 6.94], [6.85, 5.47, 4.11], [6.54, 6.12, 7.03], [9.86, 5.57, 9.87], [1.45, 4.85, 8.34], [6.94, 5.22, 9.57], [3.17, 8.75, 5.32], [8.2, 8.77, 6.41], [9.4, 2.4, 3.24], [6.98, 1.87, 2.54], [9.96, 0.38, 7.78], [3.73, 3.84, 7.49], [4.21, 1.93, 1.93], [1.12, 6.75, 6.51], [7.97, 10.03, 3.63], [8.67, 4.64, 1.43], [1.28, 2.09, 8.43], [1.53, 3.04, 0.31], [5.03, 3.19, 4.87], [9.11, 3.2, 8.25], [4.06, 6.05, 5.46], [1.65, 4.09, 5.65], [4.51, 6.69, 2.72], [4.74, 1.24, 7.32], [2.17, 10.03, 7.74], [2.55, 1.12, 5.74], [4.09, 6.36, 8.18], [6.37, 3.09, 7.72], [1.96, 7.44, 8.94], [5.25, 7.13, 0.14], [6.53, 2.56, 10.43], [7.53, 8.2, 9.25], [7.47, 1.26, 5.89], [7.34, 7.46, 1.78], [2.67, 10.14, 2.76], [3.99, 1.95, 9.92], [8.28, 9.84, 1.01], [2.83, 8.66, 0.34], [1.51, 2.14, 3.56], [0.53, 10.1, 5.22], [1.4, 0.1, 10.52], [5.23, 0.47, 4.73], [0.64, 4.74, 2.83], [10.33, 8.55, 8.92], [5.16, 9.77, 2.16], [3.24, 4.24, 3.27], [10.3, 7.59, 1.48], [4.17, 4.53, 10.14], [5.86, 8.22, 4.53], [9.07, 4.47, 4.9], [7.6, 0.6, 8.51], [1.97, 5.89, 0.79], [5.21, 10.25, 10.02], [9.54, 7.48, 4.22], [10.45, 10.18, 2.52], [5.81, 4.46, 1.97], [9.11, 6.33, 7.42], [10.35, 2.17, 6.03], [9.42, 1.87, 0.36], [2.07, 7.67, 3.27]], "Sn": [[0.12, 3.44, 4.39], [8.77, 0.9, 2.11], [3.37, 6.76, 10.18], [5.8, 1.31, 9.02], [8.88, 8.52, 2.59], [6.86, 9.82, 5.33], [2.67, 5.48, 6.76], [2.7, 3.32, 9.21], [8.67, 9.47, 8.22], [4.06, 8.58, 3.51], [0.24, 6.6, 8.43], [5.43, 4.78, 8.26], [10.44, 5.62, 1.2], [3.77, 10.26, 6.5], [4.93, 5.02, 3.97]], "Zn": [[2.28, 3.08, 2.05], [1.33, 8.78, 1.69], [2.34, 5.86, 2.76], [0.25, 3.55, 7.42], [5.2, 7.46, 6.36], [3.05, 2.79, 4.94]]}}, "density": {"method": "The volume that VASP's r²SCAN+rVV10 gave after the learned potential's quench.", "known_error": "It was 4% from the measured density (root mean square) in 45 oxide glasses and dense films.", "g_per_cm3": 6.37}, "thermal_conductivity": {"method": "Calculated by the harmonic theory of Allen and Feldman, in r²SCAN+rVV10 without spin, by our plane-wave PAW DFT code. That relaxed the cell's atoms again at its volume, to 0.003 eV/Å, and found its force constants by perturbation theory, at 500 eV and Γ. They were interpolated to 4×4×4 wavevectors, with the long-ranged forces of the Born charges. A mode's diffusivity sums its couplings to the others by the heat flux, and we gave that sum's delta function a Gaussian's standard deviation of 1.1 meV, which is four spacings of the lower half of the modes. The modes have Bose–Einstein statistics, and the structure is frozen at every temperature. Anharmonicity, the long free paths of sound waves, any electrons' heat and a film's interfaces are left out.", "known_error": "It usually reads low, and it failed its check on films. For about 55 bulk oxide glasses at room temperature, it gave a median 0.8 of the measured value, and 0.65 to 1.1 for eight in ten. About a quarter of those were measured as diffusivities, which we multiplied by our own heat capacities. For 19 oxide and nitride films the median was 0.8 too, but that range was 0.5 to 1.6, and it predicted the changes between one laboratory's films no better than assuming none. In–Zn and In–Ga–Zn oxides read 0.45 to 0.75, and no oxide of Hf or Zr could be checked. Other temperatures are nearly unchecked, and the cold values can be much lower still, as Si₃N₄'s was at 100 K.", "at_300_k_w_per_m_k": 0.855, "along_x_y_and_z_at_300_k_w_per_m_k": [0.917, 0.901, 0.746], "by_temperature_w_per_m_k": {"100 K": 0.461, "150 K": 0.618, "200 K": 0.726, "250 K": 0.802, "300 K": 0.855, "400 K": 0.921, "500 K": 0.956, "600 K": 0.978}}, "dielectric_response": {"method": "Perturbation theory in r²SCAN+rVV10 by our DFT code, on a shifted 2×2×2 mesh, with the ions' part from the harmonic modes at Γ. One soft mode can dominate that part in a cell.", "known_error": "These weren't themselves checked against measurements. In 356 oxide cells both constants were a median 2% above those of a method in VASP, whose static constant erred by about 25% against measured oxides. That one was 1.6 to 1.8 times too high for five of nine films with much La or Zr, and only 0.4 to 0.6 of the four highest measured constants, those of Nb₂O₅, SrTa₂O₆, LaLuO₃ and a bismuth borate.", "electronic_dielectric_constant": 4.14, "static_dielectric_constant": 14.8, "mean_born_charges_e": {"Ga": 3.03, "In": 3.43, "O": -2.08, "Sn": 4.05, "Zn": 2.18}}, "run_times": ["r²SCAN+rVV10 relaxation, perturbation theory with a field and Allen–Feldman sums in our DFT code (97 atoms): 513 s on 16 vCPUs (AMD EPYC)."]}